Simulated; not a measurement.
{"material": "amorphous As₃₁Se₅₈Te₁₁", "family": "selector and phase-change alloys", "design": {"base": "Se", "second": "As", "second_percent": 31, "third": "Te", "third_percent": 11, "fourth": null, "fourth_percent": 0}, "nominal_atomic_percent": {"As": 31.0, "Se": 58.0, "Te": 11.0}, "method": "One cell of this glass, which learned potentials quenched from the melt and DFT then relaxed. One cell's values scatter about the glass's. The melts were cooled under a load, which was chosen to bring six trial glasses near their measured densities. So fast a quench leaves more disorder than a real glass has, and the composition may really crystallise or unmix. VASP then calculated the cells in r²SCAN+rVV10 at one k-point, without spin. A learned potential proposes how the ions follow a strain or a field, and directions in which it slides are pinned. That can leave one cell's modulus a fifth too high. The moduli are Voigt's averages, an upper bound. Neighbours are counted within 0.4 Å of the sum of their covalent radii but not across four-membered rings, and their means are over the atoms. The mean bond length averages each kind of bond's median. The formation energy is from the elements' crystals and molecules, with no correction. The electrons' responses are plain r²SCAN's. The spectrum is of independent electrons on a finer mesh, with the empty bands raised by HSE06's shift. Tauc's line is fitted where α is 100,000 to 400,000 per cm. The index is at 1550 nm, from that spectrum alone. The index leaves out the defects' absorption, below the Tauc gap or under 0.25 eV in r²SCAN. A nearly gapless cell's index can be a fifth from the others'.", "check_against_measurements": {"summary": "Against measurements on chalcogenide films and glasses, this method's mean error, and its root-mean-square error in a change, were: density 3% low and 4% (32 cases, and 1 with no value); Young's modulus 14% low and 20% (32 cases); index 7% high and 11% (18 cases); dielectric constant κ 4% high and 24% (8 cases, and 2 with no value); Tauc gap 22% low and 29% (27 cases). Over amorphous materials of all sorts, they were 1% high and 2% for 50 bond lengths, and 1% high and 13% for 53 coordination numbers. Between like materials the Tauc gap did no better than predicting no change. There were too few cases to judge dielectric constant κ. No formation energy or thermal conductivity was compared.", "properties": {"density": {"bar": "met", "least_change_taken_as_resolved": "10%"}, "Young's modulus": {"bar": "missed, with an error in a change of 20%, against a bar of 13% and 44% for predicting no change", "least_change_taken_as_resolved": "22%"}, "refractive index": {"bar": "missed, with an error in a change of 11%, against a bar of 3.5% and 22% for predicting no change", "least_change_taken_as_resolved": "13%"}, "mean bond length": {"bar": "missed, with an error in a change of 2.7% among films, against a bar of 2% and 22% for predicting no change", "least_change_taken_as_resolved": "4%"}, "mean coordination number": {"bar": "missed, with an error in a change of 13% (15% among films), against a bar of 10% and 69% for predicting no change", "least_change_taken_as_resolved": "17%"}}, "failed": {"Tauc gap, between like materials": "an error in a change of 29%, against a bar of 9% and 24% for predicting no change"}}, "atoms_in_the_cell": {"As": 32, "Se": 59, "Te": 11}, "density_g_per_cm3": 4.577, "youngs_modulus_gpa": 15.795, "mean_coordination": 2.373, "mean_bond_length_angstrom": 2.469, "formation_energy_ev_per_atom": -0.008, "static_dielectric_constant": 16.189, "refractive_index": 3.053, "tauc_gap_ev": 1.421, "bulk_modulus_gpa": 13.253, "shear_modulus_gpa": 6.068, "electronic_dielectric_constant": 8.876, "hse06_gap_between_levels_at_gamma_ev": 1.101, "failures": [], "structure_from_the_learned_potential": {"cubic_cell_side_angstrom": 14.462, "positions_angstrom": {"As": [[8.607, 6.751, 4.811], [8.727, 7.038, 14.076], [4.298, 2.027, 0.368], [10.118, 9.494, 6.345], [0.693, 1.98, 2.244], [6.522, 9.947, 4.347], [5.432, 2.444, 4.074], [12.399, 13.707, 1.237], [8.989, 13.542, 14.188], [3.48, 10.821, 13.72], [11.603, 2.595, 3.55], [1.968, 2.907, 9.383], [13.067, 13.483, 11.266], [3.6, 5.859, 6.104], [2.619, 11.402, 7.024], [1.468, 14.086, 8.542], [4.91, 8.065, 3.912], [1.216, 6.601, 13.445], [2.818, 5.088, 1.873], [7.659, 5.892, 10.685], [1.379, 13.05, 1.041], [8.056, 0.393, 5.382], [7.937, 10.362, 1.021], [5.688, 9.351, 11.215], [10.825, 6.47, 10.24], [12.426, 11.205, 8.726], [11.589, 2.008, 9.845], [3.973, 5.931, 11.811], [8.007, 1.375, 1.83], [14.01, 3.206, 11.926], [0.154, 5.106, 6.515], [13.567, 8.294, 6.211]], "Se": [[8.437, 13.904, 3.227], [5.314, 4.101, 9.652], [14.335, 0.018, 14.278], [0.619, 12.79, 6.713], [6.324, 6.104, 4.241], [1.353, 1.747, 7.37], [12.882, 0.077, 9.079], [9.646, 4.475, 10.873], [13.616, 1.303, 3.979], [6.739, 5.528, 12.843], [7.586, 11.667, 13.493], [5.718, 0.521, 1.574], [11.106, 12.361, 14.061], [11.984, 1.868, 12.276], [12.418, 4.469, 2.196], [11.587, 4.27, 5.424], [11.546, 8.135, 4.94], [5.41, 0.29, 5.134], [7.271, 12.416, 9.936], [4.64, 7.509, 10.069], [4.985, 4.179, 1.17], [2.189, 0.178, 2.742], [9.013, 7.907, 10.963], [1.99, 3.603, 3.603], [7.952, 12.568, 6.242], [0.085, 11.011, 4.095], [11.096, 1.154, 1.021], [8.818, 0.212, 12.059], [2.082, 5.872, 7.89], [0.616, 12.01, 10.823], [4.247, 2.043, 9.416], [10.753, 0.728, 6.069], [1.083, 8.707, 1.21], [5.225, 1.949, 12.61], [1.233, 1.562, 11.309], [13.182, 3.849, 9.722], [8.599, 8.862, 3.634], [3.738, 13.154, 8.222], [10.458, 2.879, 6.974], [1.541, 5.902, 11.16], [13.189, 6.526, 7.837], [10.664, 8.436, 0.657], [12.459, 6.715, 12.084], [5.509, 2.56, 6.466], [3.986, 8.208, 6.134], [3.189, 13.212, 13.915], [14.272, 10.059, 9.795], [3.496, 7.361, 13.71], [1.415, 4.391, 0.05], [7.811, 2.903, 3.727], [5.982, 11.085, 2.285], [3.743, 11.812, 4.947], [0.255, 6.725, 4.725], [6.827, 8.396, 0.206], [11.374, 11.842, 10.833], [8.644, 5.588, 1.544], [11.244, 9.164, 8.491], [8.5, 7.643, 7.032], [3.959, 11.032, 11.382]], "Te": [[2.467, 10.328, 3.078], [10.546, 4.267, 0.501], [13.043, 10.083, 2.157], [11.934, 12.084, 5.536], [11.815, 9.007, 12.955], [5.891, 5.135, 7.314], [9.256, 12.925, 8.402], [10.875, 11.655, 3.094], [7.714, 2.48, 12.725], [0.901, 10.159, 13.552], [6.389, 10.262, 8.853]]}}, "structure_relaxed_by_dft": {"cubic_cell_side_angstrom": 14.533, "positions_angstrom": {"As": [[8.633, 6.653, 4.776], [8.413, 7.156, 14.155], [4.416, 2.212, 0.344], [10.092, 9.281, 6.258], [0.871, 2.054, 2.052], [6.484, 9.81, 4.552], [5.414, 2.474, 4.144], [12.451, 13.892, 1.258], [8.932, 13.653, 14.307], [3.349, 10.87, 13.702], [11.792, 2.816, 3.078], [1.811, 2.879, 9.475], [12.928, 13.268, 11.351], [3.528, 5.754, 6.12], [2.929, 11.353, 7.278], [1.555, 14.08, 8.6], [4.91, 7.959, 3.919], [1.198, 6.729, 13.576], [2.912, 5.206, 1.812], [7.904, 6.094, 10.687], [1.404, 13.107, 1.125], [7.688, 0.173, 5.299], [7.895, 10.449, 1.128], [5.533, 9.377, 11.122], [11.195, 6.755, 10.714], [12.513, 11.012, 8.709], [11.641, 1.908, 9.912], [3.742, 6.092, 11.704], [8.078, 1.569, 1.868], [13.986, 2.989, 12.155], [0.026, 4.859, 6.304], [13.568, 8.073, 6.29]], "Se": [[8.55, 14.067, 3.113], [5.198, 4.135, 9.732], [14.352, 14.455, 14.382], [0.828, 12.596, 6.843], [6.351, 6.015, 4.214], [1.257, 1.666, 7.455], [12.922, 14.483, 9.228], [9.876, 4.717, 10.878], [13.714, 1.421, 3.642], [6.875, 5.76, 12.877], [7.449, 11.807, 13.731], [5.832, 0.667, 1.496], [11.065, 12.476, 14.214], [11.899, 1.676, 12.318], [12.575, 4.703, 1.708], [12.072, 4.382, 5.132], [11.612, 7.965, 4.872], [5.246, 0.159, 4.967], [7.21, 12.468, 9.684], [4.393, 7.619, 9.919], [5.117, 4.311, 1.263], [2.247, 0.206, 2.747], [9.204, 8.115, 11.042], [2.022, 3.677, 3.482], [8.004, 12.379, 5.963], [0.34, 10.663, 4.358], [11.183, 1.292, 0.878], [8.7, 0.122, 12.098], [2.055, 5.597, 7.898], [0.523, 11.954, 10.838], [4.14, 2.086, 9.515], [10.668, 0.989, 5.345], [0.828, 8.975, 1.221], [5.353, 2.215, 12.656], [1.187, 1.439, 11.417], [13.251, 3.764, 9.972], [8.585, 8.797, 3.671], [3.872, 13.328, 8.26], [11.174, 2.831, 6.702], [1.323, 6.143, 11.241], [13.195, 6.224, 7.796], [11.501, 8.835, 1.631], [12.53, 7.034, 12.766], [5.397, 2.479, 6.541], [3.953, 8.115, 6.142], [3.207, 13.273, 14.084], [14.326, 9.936, 9.879], [3.488, 7.578, 13.623], [1.688, 4.458, 14.426], [7.791, 2.917, 3.9], [6.122, 11.238, 2.62], [3.905, 11.694, 5.066], [0.272, 6.642, 4.703], [6.597, 8.549, 0.396], [11.327, 11.587, 10.78], [8.648, 5.611, 1.489], [11.434, 8.928, 8.337], [8.561, 7.508, 7.033], [3.878, 11.128, 11.371]], "Te": [[2.613, 10.337, 3.108], [10.511, 4.377, 0.266], [13.349, 10.683, 2.284], [12.08, 13.377, 6.061], [11.69, 9.302, 13.67], [5.825, 4.978, 7.301], [9.278, 12.658, 8.166], [11.251, 11.644, 4.131], [7.88, 2.468, 12.721], [0.727, 10.381, 13.546], [6.243, 10.291, 8.75]]}}, "run_times": ["melt and quench on a learned NEP in LAMMPS, and an anneal on PET-MAD-S 1.6, 6 runs (98 to 102 atoms): 890 to 1,255 s each on 4 vCPUs (AMD EPYC).", "r²SCAN+rVV10 relaxation in VASP, 6 runs (98 to 102 atoms): 432 to 1,828 s each on 16 vCPUs (AMD EPYC, Intel Xeon).", "r²SCAN response to a field in VASP, 4 runs (98 to 102 atoms): 1,285 to 3,753 s each on 16 vCPUs (AMD EPYC, Intel Xeon).", "r²SCAN+rVV10 force constants in VASP, 4 runs (98 to 102 atoms): 477 to 758 s each on 16 vCPUs (AMD EPYC, Intel Xeon).", "r²SCAN+rVV10 elastic constants in VASP, 6 runs (98 to 102 atoms): 671 to 1,353 s each on 16 vCPUs (AMD EPYC, Intel Xeon).", "HSE06 levels in VASP, 4 runs (98 to 102 atoms): 173 to 271 s each on 16 vCPUs (AMD EPYC, Intel Xeon).", "r²SCAN optical spectrum in VASP, 4 runs (98 to 102 atoms): 404 to 772 s each on 16 vCPUs (AMD EPYC, Intel Xeon)."]}